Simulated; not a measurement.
{"formula": "Ba3Ag2Ge2", "space_group": "C2/m", "property": "band gap", "method": {"name": "HSE06, without phonons or spin–orbit coupling", "program": "dft", "known_error": "In our tests HSE06 closed several narrow gaps, of up to 0.3 eV, and an optical one of 0.75 eV. A zero can also be false where the real crystal has a lower symmetry."}, "values": {"band_gap_eV": 0.0}, "structure": {"cell": {"a": 12.004, "b": 4.949, "c": 8.024, "beta": 109.62}, "sites": [["Ba", "2a", 0, 0, 0], ["Ba", "4i", 0.1766, 0, 0.6312], ["Ag", "4i", 0.3124, 0, 0.0781], ["Ge", "4i", 0.4778, 0, 0.6462]], "relaxed_in": "r²SCAN", "starting_structure": "a calculated one from the Alexandria database"}, "ground_state": {"method": "r²SCAN", "program": "dft", "energy_above_hull_meV_per_atom": 56, "band_gap_eV": 0.0, "magnetic_order": "none"}, "run_times": {"this_property": ["HSE06 single point with band energies (7 atoms, 72 k-points, bands at 12 k-points): 29 s on 16 vCPUs (AMD EPYC)."]}}